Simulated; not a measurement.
{"formula": "Rb3AlF6", "space_group": "C2/m", "property": "Bader charges", "method": {"name": "r²SCAN, with Bader's analysis of the density", "program": "our DFT code", "known_error": "In our tests on over 100 crystals, our DFT code's and VASP's mean charges of an element differed by 0.01 e in the median, and by about 0.3 e at most, in perchlorates, where our DFT code's match a calculation with all the electrons."}, "notes": ["A Bader charge is not an oxidation state: in a salt it's usually smaller, and in an alloy it also counts how the atoms share the space.", "Our own script averages the atoms' charges, and gives any maximum of the density on a bond between two like atoms of a non-metal or metalloid to those atoms.", "The remaining notes are on the crystal's structure and ground state.", "The crystal lies 9 meV per atom above another structure of this formula, one from OQMD in space group I4/m.", "The gap of a halide in r²SCAN is typically 25 to 35% too narrow, by our tests."], "values": {"mean_charges_e": {"Rb": 0.91, "Al": 2.63, "F": -0.89}, "mean_basin_volumes_Å3": {"Rb": 25.4, "Al": 3.0, "F": 15.7}}, "structure": {"cell": {"a": 10.717, "b": 6.159, "c": 6.374, "beta": 124.48}, "sites": [["Rb", "2a", 0, 0, 0], ["Rb", "4i", 0.2443, 0, 0.7396], ["Al", "2d", 0, 0.5, 0.5], ["F", "4i", 0.3011, 0, 0.2358], ["F", "8j", 0.0379, 0.2915, 0.3412]], "relaxed_in": "r²SCAN", "starting_structure": "a calculated one from the Alexandria database"}, "ground_state": {"method": "r²SCAN", "program": "our DFT code", "energy_above_hull_meV_per_atom": 9, "magnetic_order": "none"}, "notes_on_the_results": {"notes": ["The remaining notes are on the crystal's structure and ground state.", "The crystal's relaxation began in space group P2_1/c with 20 atoms in the primitive cell, and ended within 0.03 Å of the higher symmetry of space group C2/m."]}, "run_times": {"this_property": ["Our DFT code, r²SCAN single point with Bader charges (10 atoms, 6×6×6 k-mesh): 24 s on 4 vCPUs (Intel Xeon)."]}}